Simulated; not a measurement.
{"formula": "Ba2MgAu4Si3", "space_group": "P-4m2", "property": "optical response and colour of a metal", "method": {"name": "r²SCAN", "program": "dft", "known_error": "In our tests on 21 metals, its reflectance near 633 nm missed the measured one by 4 percentage points in the median, but by 19 to 28 in copper, TiN and AuAl₂, and in an earlier test by 38 in VN."}, "notes": ["The spectrum is that of independent particles, without local fields or spin–orbit coupling. The free electrons' damping isn't calculated, but taken as 0.1 eV. The transitions between bands are smeared by 0.1 eV, and their lifetimes, which would smooth peaks and dips, are left out.", "A reflectance is a flat surface's at normal incidence, and the colour is that of its mirror reflection in daylight. They and ε are means over polarisations. The film is free-standing and has that mean ε, and the sunlight is AM1.5G. The sphere is far smaller than the wavelength, and a value for a range is a mean over photon energy.", "r²SCAN puts the filled d bands of Au too high, so any transitions from them begin too low, in a true metal by some tenths of an eV.", "The lowest plasmon is taken as the first energy at which ε₁ rises through zero with an ε₂ under 2, or under 5 if that zero is sharp. The strongest peak of energy loss can lie far higher. Over 8 eV ε₁ often grazes zero, so the plasmon can be many eV wide, and another zero could have counted. Its energy hasn't been tested against measurement."], "structure": {"cell": {"a": 4.555, "c": 10.559}, "sites": [["Ba", "2g", 0, 0.5, 0.2561], ["Mg", "1a", 0, 0, 0], ["Au", "1c", 0.5, 0.5, 0.5], ["Au", "1d", 0, 0, 0.5], ["Au", "2g", 0, 0.5, 0.8681], ["Si", "1b", 0.5, 0.5, 0], ["Si", "2g", 0, 0.5, 0.6232]], "relaxed_in": "r²SCAN", "starting_structure": "a calculated one from the Alexandria database"}, "values": {"unscreened_plasma_energy_of_free_electrons_eV": 4.4, "least_unscreened_plasma_energy_over_polarisations_eV": 4.02, "polarisation_of_plasmon_and_onset": "across c", "lowest_plasmon_eV": 11.88, "interband_onset_eV": null, "reflectance_percent": {"450 nm": 49, "550 nm": 56, "633 nm": 53, "650 nm": 52}, "permittivity_at_633_nm": {"ε1": 0.11, "ε2": 17}, "interband_ε2": {"0.5 eV": 43, "0.75 eV": 28, "1 eV": 23, "1.25 eV": 16, "1.5 eV": 14, "2 eV": 17, "3 eV": 11, "5 eV": 5.9}, "colour_CIELAB": {"L*": 79, "a*": -4, "b*": 5, "C*": 6}, "sunlight_absorbed_by_an_opaque_piece_percent": 43, "daylight_through_a_10_nm_film_percent": 26, "width_of_hyperbolic_range_eV": 0.0, "absorption_of_a_small_sphere_in_water_um2_per_um3": {"400 to 700 nm": 19, "700 to 1350 nm": 7.5}, "mean_interband_ε2_from_800_to_2500_nm": 23}, "ground_state": {"method": "r²SCAN", "program": "dft", "energy_above_hull_meV_per_atom": 67, "magnetic_order": "none"}, "notes_on_the_results": {"notes": ["The free electrons' plasma energy is 4.40 eV (4.6 across c and 4.0 along c). The plasmon is given for light polarised across c, where the crystal conducts best. That polarisation's ε₁ first rises through zero at 1.45 eV, but with an ε₂ of 14 that is too damped to count as a plasmon. The lowest zero that is sharp, or has little loss, is the plasmon at 11.88 eV.", "For light polarised across c, the ε₂ of the transitions between bands is already over 1 at 0.3 eV, the lowest energy that is looked at, so no onset is given. A clear window, in which it stays under 1 just above the plasmon, is looked for only where the plasmon lies under 5 eV.", "At 633 nm, by axis, ε is 3.7 + 18i across c and −7.1 + 17i along c. Depending on the polarisation, it reflects 49% across c and 61% along c, a contrast of 12 points.", "The absorption of a small sphere of it in water has no strong, clear peak between 0.5 and 5 eV, but rises to 60 μm² per μm³ by 5 eV. The sphere's plasmon needs ε₁ near −3.5 and a small ε₂.", "From 2.63 eV to 3.64 eV, ε₁ is negative for one polarisation and positive for another, and that is the widest of several such stretches. But to count as hyperbolic it has to be larger in size than ε₂ in both, and no such range is 0.05 eV wide. Within that stretch it comes nearest at 2.77 eV, where ε is −4.8 + 14i across c and 1.1 + 8.0i along c."]}, "run_times": {"this_property": ["r²SCAN single point with independent-particle optics (10 atoms, 256 k-points, 128-point k-mesh for the optics, 134 bands, k·p interpolation between the k-points): 1.7 min on 4 vCPUs (AMD EPYC)."]}}